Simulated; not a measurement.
{"subject": "Segregation of Zn to the coincidence interface of Ru(0001) with O-terminated α-quartz SiO2(0001)", "series": ["Guests at the coincidence interface of Ru(0001) with O-terminated α-quartz SiO2(0001), in which the guest changes", "Zn at the interfaces of Ru (hcp), in which the other material or the faces that meet changes"], "method": "Plane-wave PAW r²SCAN, at a cutoff of 540 eV, with no spin–orbit coupling, zero-point energy or entropy. The periodic cell has 159 sites and one guest for every 0.82 nm² of the interface, 9.8 Å from its images. Its size is fixed, and its second interface, whose atoms are held, is 14.3 Å away across the Ru. The learned potential PET-MAD proposed forms at the interface from 41 starts. r²SCAN relaxed 8 of those forms, mostly the likeliest to be lowest. The perfect crystal, in a cell of 96 sites, was searched likewise. The starts had the guest both on sites and in holes, and an atom that it replaces goes to the perfect crystal. Some of the forms at the interface came instead from our search for this guest's hops. A guest beside a vacancy wasn't tried, and a large one may lie lower there. Nor was it tried on the sites of the SiO2 or inside that, where it may lie lower. Relaxations ran to 0.015 eV/Å, looser than the program's default, on 6 k-points with a Gaussian smearing of 0.25 eV. Each energy is a single point on 31 k-points, at a smearing of 0.15 eV, with a search for lower electronic states, extrapolated to no smearing. In those the program solves a few k-points and interpolates to the rest, which isn't its default, and the search's trials take a coarser mesh. The other cells' meshes are about as dense. The other methods are such single points on r²SCAN's lowest structures, scaled to their own volume of Ru: PBEsol (510 eV, lengths × 0.9954) and RPBE (510 eV, lengths × 1.0116). Neighbours are an element's atoms up to 1.25 times as far as its nearest. A segregation energy is a form's energy less that of the guest's lowest form in the perfect crystal, so a negative one means that the interface binds it. Whether the guest would dissolve or precipitate isn't tested.", "known_errors": "In our tests on 6 cases at interfaces, twice the area moved the lowest segregation energy by 0.04 eV on average (8% of the mean size, and at most 0.11 eV), and the change in the work of separation by 0.07 eV on average (8% of the mean size, and at most 0.18 eV). Harder searches on other potentials found a form over 0.05 eV lower, in the bulk or at the interface, in none of 20 random cases, and on the faces in 4 of 20. None of those tests had a compound wire or SiO2. ", "lab_check": "Too few measurements could be compared to pass or fail our segregation energies at interfaces. Against the only one, a loosely measured enthalpy at Al's interface with Al₂O₃, r²SCAN bound the guest too weakly, by 57% of the measured size.", "clean_interface": {"method": "r²SCAN", "surface_cells_of_wire_and_partner": [13, 4], "angle_between_their_shortest_lattice_vectors_deg": 13.9, "wire_strain_percent": 0, "partner_principal_strains_percent": [-0.9, -0.9], "wire_thickness_A": 14.3, "partner_thickness_A": 11.2, "wire_atoms_in_a_full_layer": 13, "wire_atoms_added_at_the_interface": 0, "wires_outer_layers": [{"atoms": 13, "spacing_from_the_partners_first_layer_A": 1.63}], "pairs_across_the_interface": {"Ru-O": {"shortest_A": 1.97, "within_2.54_A": {"pairs_per_nm2": 19.4, "mean_A": 2.16}}, "Ru-Si": {"shortest_A": 2.73, "within_3.08_A": {"pairs_per_nm2": 4.9, "mean_A": 2.97}}}, "work_of_parting_one_layer_within_the_wire_J_m2": 5.56, "bonds_that_the_partners_bare_face_formed_A": {"O-O": [1.61, 1.61, 1.61, 1.61]}, "found_by": "learned potentials' searches over translations and the number of the wire's atoms, with the lowest forms relaxed in r²SCAN. The orientation and termination were chosen, and the interface was kept sharp."}, "doubts": ["Some of these results are doubtful; see the notes after them."], "in_the_perfect_crystal": [{"form": "in place of Ru", "r²SCAN": {"site_without_the_guest": {"neighbours": "12 Ru at a mean 2.67 Å", "Voronoi_volume_A3": 13.5}, "guest_to_neighbours_A": {"Ru": [2.66, 2.67, 2.67, 2.67, 2.67, 2.67, 2.72, 2.72, 2.72, 2.72, 2.72, 2.72]}, "guest_Voronoi_volume_A3": 13.8, "largest_move_of_the_host_A": 0.03, "guest_Bader_charge_e": 0.32}}], "at_the_interface": [{"form": "interstitial, 1.8 Å from the plane, towards the SiO2", "such_places_per_nm2": 1.21, "note": "The boundary slid or rebuilt around the guest, so this energy belongs to the cell's coverage and not to a lone atom.", "r²SCAN": {"nearest_site_of_the_clean_cell_A": 1.76, "guest_to_neighbours_A": {"O": [1.9, 1.93, 2.01, 2.08]}, "guest_Voronoi_volume_A3": 11.5, "largest_move_of_the_host_A": 1.22, "guest_Bader_charge_e": 1.37, "segregation_energy_eV": -1.75}}, {"form": "interstitial, 1.3 Å from the plane, towards the SiO2", "such_places_per_nm2": 1.21, "r²SCAN": {"nearest_site_of_the_clean_cell_A": 1.8, "guest_to_neighbours_A": {"O": [1.87, 1.95, 2.07]}, "guest_Voronoi_volume_A3": 12.2, "largest_move_of_the_host_A": 1.02, "guest_Bader_charge_e": 1.09, "segregation_energy_eV": -1.34}}, {"form": "interstitial, 1.8 Å from the plane, towards the SiO2", "such_places_per_nm2": 1.21, "r²SCAN": {"nearest_site_of_the_clean_cell_A": 1.44, "guest_to_neighbours_A": {"O": [1.86, 1.92, 1.93, 2.22]}, "guest_Voronoi_volume_A3": 11.4, "largest_move_of_the_host_A": 0.88, "guest_Bader_charge_e": 1.35, "segregation_energy_eV": -1.28}}, {"form": "in place of Ru, 0.9 Å from the plane (the roomiest site)", "such_places_per_nm2": 1.21, "r²SCAN": {"site_without_the_guest": {"neighbours": "9 Ru at a mean 2.65 Å and 3 O at a mean 2.99 Å", "Voronoi_volume_A3": 15.0}, "guest_to_neighbours_A": {"Ru": [2.64, 2.66, 2.67, 2.69, 2.7, 2.73, 2.74, 2.74, 2.74], "O": [2.81, 3.03, 3.18, 3.25, 3.4], "Si": [3.55, 3.82, 4.42]}, "guest_Voronoi_volume_A3": 15.5, "largest_move_of_the_host_A": 0.08, "guest_Bader_charge_e": 0.43}}, {"form": "in place of Ru, 0.2 Å from the plane", "such_places_per_nm2": 1.21, "r²SCAN": {"site_without_the_guest": {"neighbours": "2 O at a mean 2.36 Å and 9 Ru at a mean 2.67 Å", "Voronoi_volume_A3": 13.7}, "guest_off_that_site_A": 0.62, "guest_to_neighbours_A": {"O": [2.09, 2.09], "Ru": [2.69, 2.74, 2.75, 2.77, 2.83, 2.92, 3.03, 3.1, 3.13]}, "guest_Voronoi_volume_A3": 15.0, "largest_move_of_the_host_A": 0.21, "guest_Bader_charge_e": 0.75}}, {"form": "in place of Ru, 0.8 Å from the plane", "such_places_per_nm2": 1.21, "r²SCAN": {"site_without_the_guest": {"neighbours": "1 O at a mean 2.35 Å and 9 Ru at a mean 2.66 Å", "Voronoi_volume_A3": 14.6}, "guest_to_neighbours_A": {"Ru": [2.65, 2.67, 2.68, 2.69, 2.71, 2.71, 2.71, 2.75, 2.75], "O": [2.8, 3.06, 3.25, 3.26, 3.32], "Si": [3.56, 3.7, 4.42]}, "guest_Voronoi_volume_A3": 15.6, "largest_move_of_the_host_A": 0.44, "guest_Bader_charge_e": 0.43}}, {"form": "in place of Ru, 0.7 Å from the plane", "such_places_per_nm2": 1.21, "r²SCAN": {"site_without_the_guest": {"neighbours": "2 O at a mean 2.22 Å and 9 Ru at a mean 2.73 Å", "Voronoi_volume_A3": 13.4}, "guest_off_that_site_A": 0.32, "guest_to_neighbours_A": {"O": [2.09, 2.16], "Ru": [2.65, 2.7, 2.74, 2.87, 2.89, 2.9, 2.94, 2.95, 2.97]}, "guest_Voronoi_volume_A3": 14.3, "largest_move_of_the_host_A": 0.11, "guest_Bader_charge_e": 0.76}}], "lowest_form": {"segregation_energy_eV": {"r²SCAN": -1.34}, "agreement": "In r²SCAN the interface binds the guest."}, "cohesion": {"method": "The cell is parted between its two materials by 13 Å of vacuum, with a dipole correction, and relaxed. The change in the work of separation is the guest's energy on the faces less that in its lowest form at the interface (Rice and Wang's measure), so a positive one strengthens it and a negative one embrittles it. This is ideal brittle parting, with no plasticity, and it matters only as far as the guest gathers there. r²SCAN relaxed 3 of the potential's forms on the faces. The two materials stay joined at the cell's second interface.", "lab_check": "This sort missed its lab check, of the sign of a guest's effect on adhesion. With the guest in the lowest form that counted on either face, r²SCAN (in some cases r²SCAN+rVV10) had the right sign in 12 of 13 cases where it lowers a measured adhesion, and in 6 of 11 where it raises one (3 of 11 before we found values on oxides' faces unsound, and stopped counting them). With the guest kept on the wire's face those were 9 of 13 and 9 of 11. Most of the measurements are loose, and a bare face can be far more reactive than a real one.", "doubts": ["The bare oxygen-rich face is far more reactive than a real one, and the lowest way of pairing its oxygens wasn't searched for.", "Some of these results are doubtful; see the notes after them."], "with_the_guest_on_the_face_of_the_wire": {"form": "in place of Ru, 0.2 Å beyond the outermost plane of the face of Ru", "r²SCAN": {"site_without_the_guest": {"neighbours": "9 Ru at a mean 2.66 Å"}, "guest_to_neighbours_A": {"Ru": [2.73, 2.73, 2.73, 2.73, 2.73, 2.73, 2.78, 2.78, 2.78]}, "largest_move_of_the_host_A": 0.05, "guest_Bader_charge_e": 0.22, "change_in_work_function_eV": -0.04, "segregation_energy_eV": -1.33}, "change_in_work_of_separation_eV_per_guest": {"r²SCAN": 0.01}, "at_this_coverage": {"r²SCAN": {"J_m2": 0.0, "percent_of_the_clean_work": 0.0}}, "agreement": "In r²SCAN the value is within 0.05 eV of zero."}, "with_the_guest_on_the_face_of_the_other_material": "No value is given. That parting may be the easier one.", "notes_on_the_results": {"doubts": ["So its faces are metastable, and the value of a guest that disturbs them is unsure by up to about 3.3 eV."]}}, "structure": {"about": "The lowest form at the interface, relaxed in r²SCAN, in Å, from the guest outwards. The interface is normal to z.", "cell": [[9.465, 2.342, 0.0], [-6.761, 7.026, 0.0], [0.334, -0.033, 25.426]], "atoms": "Zn 0.00 0.00 0.00; O 1.64 0.53 0.71; O -0.96 1.67 -0.33; O -0.62 -1.40 1.39; O -2.47 -0.81 -0.26; Ru -1.38 -0.63 -2.15; Ru 1.47 -0.64 -2.12; Ru 0.03 1.77 -2.16; Si 2.62 -0.70 0.91; Si -1.95 -2.07 0.64; Si -0.89 2.94 0.71; Si 0.48 -1.85 2.56; O 2.86 -1.41 -0.57; O 1.93 -1.84 1.87; O -1.72 2.33 1.95; O 0.60 3.20 1.26; O -1.47 -3.22 -0.40; Ru -0.02 -2.93 -2.11; Ru -2.58 1.78 -2.12; O 1.31 1.52 3.25; O 0.37 -0.82 3.79; Ru 2.85 1.76 -2.08; Si 1.57 2.91 2.51; Ru 0.07 0.18 -4.15; O 4.03 -0.25 1.51; O -2.87 -2.66 1.81; O -3.10 0.39 3.11; Si -3.18 1.86 2.43; Ru -3.97 -0.59 -1.87; O 0.07 -3.31 3.05; Ru -2.60 -2.98 -2.18; Ru 2.78 -2.90 -2.14; Si 0.84 0.58 4.45; Ru 4.07 -0.63 -2.16; O -4.18 1.72 1.16; Ru 1.47 4.10 -2.13; Ru -1.28 -2.15 -4.18; Ru 1.41 -2.16 -4.16; Ru -2.65 0.20 -4.18; Ru 2.77 0.21 -4.16; Ru -1.28 2.54 -4.18; Ru 1.45 2.52 -4.14; O -5.29 -0.40 -0.27; O -0.44 1.18 5.21; O 1.29 4.04 3.64; Si -5.53 0.96 0.64; Si -3.81 -0.40 4.32; Si 5.18 -0.53 2.58; O -3.53 2.98 3.55; O 2.09 0.38 5.47; Si -0.72 -4.03 4.27; O 5.30 -2.83 -0.10; O -1.83 -3.05 4.93; Ru -5.39 1.82 -2.17; O -2.70 -0.65 5.46; O 3.09 -1.95 5.01; O 5.00 -2.02 3.16; Ru 4.13 -2.16 -4.18; Ru -3.97 2.52 -4.15; O 5.07 0.54 3.78; Ru -1.29 -0.59 -6.30; Ru 1.41 -0.59 -6.29; Ru 0.08 1.75 -6.29; Ru 5.46 -2.93 -2.11; O -1.53 3.56 5.28; Si 4.15 -2.89 4.24; O -6.30 1.97 -0.35; Si -1.90 -1.90 6.07; Si -0.77 2.45 6.16; O -6.37 0.62 1.98; Ru -5.32 0.18 -4.14; O -0.42 -1.52 6.59; Si 2.87 -0.85 6.16; Ru 5.48 0.22 -4.13; Ru 0.07 -2.93 -6.29; O -5.02 0.47 4.93; Ru -2.64 1.76 -6.30; Ru 2.78 1.76 -6.29; O 0.63 2.99 6.73; Ru -2.65 -2.94 -6.29; Ru -3.99 -0.59 -6.28; Ru 2.77 -2.94 -6.30; Ru 4.13 -0.59 -6.29; Ru 1.42 4.09 -6.30; O 2.00 -1.41 7.38; O -1.73 2.03 7.38; O 4.31 -0.45 6.77; Si 0.51 -1.68 7.90; O -2.69 -2.36 7.40; O -4.22 2.29 6.68; Ru 6.82 -2.18 -4.16; Ru -6.69 2.54 -4.19; Si -5.48 1.51 6.07; Ru 0.07 0.18 -8.42; Ru -5.33 1.75 -6.30; Si 1.74 2.98 7.91; Ru -1.29 -2.16 -8.42; Ru 1.42 -2.16 -8.43; O -6.44 2.62 5.43; Ru -2.64 0.18 -8.43; Ru 5.48 -2.93 -6.29; Ru 2.77 0.18 -8.42; Si -3.22 2.37 7.93; Ru -1.28 2.52 -8.43; Ru 1.42 2.52 -8.42; O 0.17 -0.51 9.00; O 1.71 1.68 8.90; O 0.40 -3.08 8.69; O -6.26 0.69 7.22; Si 5.33 -0.29 8.00; Ru 4.12 -2.16 -8.43; Ru -3.99 2.52 -8.41; O -3.56 1.20 9.04; O 1.47 4.26 8.84; O 3.50 -3.26 8.74; Ru -5.34 0.18 -8.43; Ru 5.47 0.18 -8.43; O 4.75 0.86 9.03; Ru -1.29 -0.62 -10.56; Ru 1.41 -0.61 -10.57; Ru 0.06 1.74 -10.56; Ru -0.95 -0.67 10.69; O 5.60 -1.51 9.07; Ru 0.44 1.70 10.69; Ru 1.64 -0.65 10.69; Ru 0.06 -2.95 -10.56; Ru -2.64 1.74 -10.55; Ru 6.83 -2.16 -8.42; Ru -6.70 2.52 -8.43; Ru 2.77 1.73 -10.57; Ru 0.41 -3.03 10.67; Ru -2.36 1.63 10.75; Ru 3.01 1.69 10.60; Ru -3.65 -0.66 10.66; Ru -2.64 -2.95 -10.57; Ru 2.75 -2.94 -10.56; Ru -4.00 -0.61 -10.56; Ru 4.10 -0.61 -10.58; Ru -1.30 4.07 -10.55; Ru -2.36 -3.03 10.72; Ru 1.42 4.07 -10.56; Ru -0.97 4.06 10.73; Ru 3.13 -3.03 10.67; Ru 4.46 -0.69 10.69; Ru 1.73 4.06 10.74; Ru -4.95 1.68 10.70; Ru -5.35 1.73 -10.57; Ru 0.04 0.17 -12.68; Ru -2.65 0.16 -12.66; Ru -1.30 -2.19 -12.71; Ru 1.41 -2.18 -12.71; Ru -1.29 2.49 -12.69; Ru 1.42 2.49 -12.70; Ru 3.09 0.14 12.70; Ru 4.10 -2.19 -12.69; Ru -4.00 2.52 -12.67; Ru -5.01 0.12 12.71; Ru 5.46 0.18 -12.71; Ru 6.82 -2.19 -12.67; Ru -6.69 2.50 -12.69"}, "notes_on_the_results": {"doubts": ["A form at the interface that relaxed about 0.4 eV lower isn't counted, since in it the host slid or rebuilt.", "A form that counts at the interface moves three or more of the host's atoms by over 0.6 Å in this narrow cell, so its energy may depend on the coverage. ", "In PBEsol and RPBE, at the interface, there's no value. Another form or spin state lies over 0.05 eV below r²SCAN's lowest there, in those methods."]}, "run_times": ["relaxations with the learned potential PET-MAD, which propose the guest's sites, 3 runs (96 to 159 atoms): 134 to 1,235 s each on 16 vCPUs (AMD EPYC, Intel Xeon).", "r²SCAN relaxation, 4 runs (96 to 159 atoms): 108 to 465 s each on 8 vCPUs (AMD EPYC).", "r²SCAN single point, with a search for lower electronic states, in the DFT code, 7 runs (96 to 160 atoms): 428 to 2,148 s each on 16 vCPUs (AMD EPYC, Intel Xeon).", "PBEsol stresses of the perfect crystal, for its lattice, in the DFT code (2 atoms): 13 s on 16 vCPUs (AMD EPYC).", "PBEsol single point, with a search for lower electronic states, in the DFT code, 2 runs (96 atoms): 361 to 506 s each on 8 vCPUs (AMD EPYC).", "RPBE stresses of the perfect crystal, for its lattice, in the DFT code (2 atoms): 13 s on 16 vCPUs (AMD EPYC).", "RPBE single point, with a search for lower electronic states, in the DFT code, 2 runs (96 atoms): 391 to 560 s each on 8 vCPUs (AMD EPYC).", "r²SCAN relaxation, 10 runs (158 to 160 atoms): 401 to 1,581 s each on 16 vCPUs (AMD EPYC, AMD EPYC 9755, Intel Xeon).", "r²SCAN single point, with a search for lower electronic states, in the DFT code, 2 runs (159 atoms): 54 to 86 s each on one H200.", "r²SCAN relaxation, 7 runs (159 to 160 atoms): 17 to 28 s each on one H100.", "r²SCAN single point, with a search for lower electronic states, in the DFT code, 4 runs (159 to 160 atoms): 54 to 89 s each on one H100.", "PBEsol single point, with a search for lower electronic states, in the DFT code, 3 runs (159 to 160 atoms): 35 to 41 s each on one H100.", "PBEsol single point, with a search for lower electronic states, in the DFT code, 2 runs (159 atoms): 25 to 33 s each on one H200.", "RPBE single point, with a search for lower electronic states, in the DFT code, 4 runs (159 to 160 atoms): 29 to 51 s each on one H100.", "r²SCAN relaxation (159 atoms): 20 s on one H200.", "RPBE single point, with a search for lower electronic states, in the DFT code (159 atoms): 42 s on one H200."]}